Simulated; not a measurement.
{"film": "amorphous In–Ga–Zn oxide (In:Ga:Zn = 3:1:1)", "defect": "one F in place of an O", "series": "F atoms in place of O in amorphous In–Ga–Zn oxide (In:Ga:Zn = 3:1:1), from site to site", "method": "Plane-wave PAW DFT in our DFT code, at the one k-point (¼, ¼, ¼) and at the film's own fixed lattice. r²SCAN found the structures, with the middle of a smooth cutoff at 330 eV in the searches and then at 540 eV. HSE06, DD-PBE0 and HISS are single points at those structures, at 510 eV. DD-PBE0 has 1/ε∞ = 0.26 of exact exchange, by the film's calculated ε∞, and HISS is a double range-separated hybrid. An even number of electrons was relaxed without spin, and then tested for a lower magnetic state in r²SCAN, but not in the hybrids. \"HSE06, relaxed\" is no single point, but has each structure converged again in HSE06. At each charge DFT relaxed starting structures about the site. Where a first round of those gave a form of the wanted sort, with an even number of electrons, a learned potential proposed more. The lowest form of that sort was taken, which needn't be the lowest in the cell. Where hops were searched, it then settled, step by step, into any lower minimum that it reaches with its charge kept, either over less than 0.2 eV or, if that minimum is no hop away, by a way no higher than its lowest hop. The film wasn't annealed about it. At +1 it's the ion F⁻ at the chosen O's site, or within 2.5 Å of it. At −1, r²SCAN searched for a form that traps two further electrons on metals, of which one lies within 4.2 Å of that site or of the ion. Where there is none, or the level (+1/−1) lies over the conduction edge, it's a shallow donor as far as this search shows, and any such trap is at most metastable. Its starts had the ion at or beside its site, so that form and level are for an ion that has had no time to diffuse away. Parting into a neutral vacancy and a distant ion is often lower, and is estimated apart, where both were calculated. That adds the vacancy's formation energy to that of the added ion that is its cell's lowest in r²SCAN, with no interaction or barrier. Charge 0 wasn't searched, since all three traps of one electron that we tested gave it to the band in a larger cell. A formation energy has the Fermi level at the same method's conduction edge, counts F from ½F₂ and O from ½O₂ at rest, and has Kumagai and Oba's correction for a charge's images. A level (q/q′) is the Fermi level at which those charges' lowest forms tie. Unless they say otherwise, levels are counted from the same method's conduction edge in the perfect cell, with its atoms at rest, so a positive one is in the band. The valence edge is that cell's highest filled level, and a level under it means that the holes would rather be in the band. Two charges' forms may lie at different places, and what is calculated from both then includes the energy of that move. The edges are from a 2×2×2 mesh through Γ. Electrons that spread over more than a quarter of the atoms are the band's, and give no value. Atoms' charges and spins, lengths and harmonic wavenumbers are r²SCAN's, the last with all but the defect's own atoms held. A free energy adds the ideal gases, those atoms' modes and an O₂'s spin states, less the chosen O's three modes for each O of the film that those atoms include or replace, and no other change in the film's vibrations or edges. To see whether the glass itself had relaxed, each of r²SCAN's forms was undone and relaxed, which can miss a gain. A form one hop away wasn't, and may include one. It's the end of a hop that was recorded, and others may end lower. In, Ga and Zn count as bonded to O, F or N within 2.65, 2.35 and 2.5 Å, and to Cl within 0.35 more. Two anions are bonded within 2.1 Å, or 2.3 with Cl. A metal's count of O leaves out an added O₂. Its bond to O is broken or made if it passes that length by 0.15 Å on both sides. Coordinates are in Å from the middle of the defect's anions, or from the O that has most of a lone hole, as are a form's distances to the chosen site and to other forms. The film's change leaves out any atom that is added or taken out, with its bonds.", "film's_making": "The film is modelled by 8 cubic, periodic and stoichiometric cells of 168 atoms, with no surface and no hydrogen of their own. A learned potential cooled each from a melt, at 10 K/ps from 1,900 to 700 K, at no pressure. r²SCAN relaxed the cells to zero pressure, though a cube keeps a shear stress of about 1 GPa, and aged them: it put a vacancy (neutral, and +2) or a proton at each O, or a hydride beside each metal atom, relaxed, undid that and relaxed again, and kept any form that was over 0.04 eV lower with no O–O or metal–metal bond. A wider search can still find lower ones. A sputtered or ALD film isn't made so, and its structure may differ.", "known_errors": "At 30 sites of ten such defects in three compositions, r²SCAN's search was repeated with up to twice the starts and other random shakes. Of their 55 forms, 51 kept their energy within 0.05 eV. The other four differed by 0.3 to 0.5 eV (20 to 35% of r²SCAN's mean gap), two each way, so a search can miss a lower form. The two that fell were among the five traps beside F or Cl, so the level (+1/−1) may well be too high, there by 0.15 eV. In cells four times as large, relaxed again in r²SCAN at the lower cutoff and with no new search, 55 formation energies moved by 0.13 eV, and 39 levels by 0.12 (root mean squares; both about 9% of that gap). Those of charged added O, of two holes and of two trapped electrons moved by up to 0.5. At the same structures, 16 r²SCAN levels differed in VASP by 0.04 eV, and 47 formation energies by 0.08 (root mean squares; 3 and 6% of that gap). From each method's conduction edge, 27 two-electron levels of added O, and of N, F or Cl in an O's place, lay on average 0.60 eV higher in r²SCAN than in the RPA with G₀W₀'s edge, and 0.42 higher in HSE06 (20 and 14% of G₀W₀'s gap). DD-PBE0's and HISS's differed from the RPA's by 2 and 4% of it (root mean squares).", "lab_check": "No energy or level of this defect in an amorphous film was compared with a measurement, so those and their trends with composition are unchecked. In crystals, the enthalpies of making ZnF₂ and GaF₃ from their metals' oxides and F₂, with O₂ given off, were compared with measured ones, at 298 K and with r²SCAN's harmonic modes. HSE06's were 2.5% off (0.05 eV for each F; a root mean square), within our bar of 0.2 eV, r²SCAN's and DD-PBE0's 3%, and HISS's 6%. In crystalline In₂O₃ and ZnO, r²SCAN's search found no form that traps further electrons. That agrees with measured films of In₂O₃ and (Mg,Zn)O, in which F is a shallow donor, though most of their F gives no carrier. HSE06's gap of amorphous InGaZnO₄ is 21% under measured ones, and DD-PBE0's and HISS's are 8 to 9% over.", "cell": {"atoms": "In42 Ga14 Zn14 O98", "side_Å": 13.04, "film's_density_g/cm³": 6.27}, "site": "cell 6, site 84 (In4), an O that was chosen at random, apart from its cell's others", "that_O_in_the_perfect_film": {"its_metals_(and_how_many_O_each_has)": "In at 2.10 Å (5 O), In at 2.18 Å (6 O), In at 2.23 Å (5 O), In at 2.40 Å (6 O)", "Bader_charge_e": -1.29, "electron's_potential_energy_over_the_mean_at_O_eV": -0.18, "atoms_within_3.5_Å_of_it_xyz": "O 0.00 0.00 0.00; In -0.09 -0.99 1.85; In -1.66 1.29 -0.59; In 1.64 1.21 -0.89; In -0.14 -1.58 -1.79; O -1.33 0.15 -2.36; O 0.05 2.48 -1.47; O 1.42 -0.07 -2.54; O 1.37 -2.54 -0.71; O -1.82 0.29 2.53; O 1.99 -0.88 2.38; O -1.80 -2.21 1.63; O 2.83 1.70 0.65; O -1.54 2.96 0.83"}, "cell's_gap_eV": {"r²SCAN": 1.22, "HSE06": 2.29, "DD-PBE0": 3.08, "HISS": 3.23, "HSE06, relaxed": 2.36}, "calculated_static_permittivity_in_the_correction": 13.9, "charges": [{"charge": "+1", "starting_structures": "26", "it_is": "a fluoride ion", "its_anions": [{"atom": "F", "its_metals_(and_how_many_O_each_has)": "In at 2.17 Å (4 O), In at 2.31 Å (5 O), In at 2.51 Å (4 O)", "Bader_charge_e": -0.81}], "from_the_chosen_site_Å": 0.24, "film's_change": {"furthest_move": "Zn by 1.96 Å", "move_over_0.5_Å": "1 Zn, 1 In and 2 O", "bonds_broken": "4 In–O and 2 Zn–O", "bonds_made": "3 In–O, 1 Ga–O and 3 Zn–O"}, "atoms_within_3.5_Å_xyz": "F 0.00 0.00 0.00; In -0.06 -1.30 1.75; In -1.73 1.29 -0.82; In 1.62 1.28 -1.44; O -1.53 -0.34 -2.17; In -0.03 -1.95 -2.00; O -0.08 2.42 -1.56; O -1.83 0.16 2.28; O 1.33 -0.36 -2.66; O 1.97 -1.12 2.10; O 2.70 1.56 0.29; O 1.41 -2.72 -0.77; O -1.82 -2.34 1.41; O -1.64 2.89 0.66", "its_own_atoms'_wavenumbers_cm⁻¹": [353, 218, 168], "formation_energy_eV": {"r²SCAN": -1.42, "HSE06": -1.11, "DD-PBE0": -0.76, "HISS": -0.51, "HSE06, relaxed": -1.06}, "of_which_the_images'_correction_in_r²SCAN_eV": 0.05, "to_add_for_a_free_energy_eV": {"against": "1 bar of F₂ and 0.2 bar of O₂"}}, {"charge": "−1", "starting_structures": "52, of which 33 shared their charge with a band, or had no bond to hold it", "it_is": "a fluoride ion, with two electrons trapped near it", "its_anions": [{"atom": "F", "its_metals_(and_how_many_O_each_has)": "In at 2.25 Å (5 O), In at 2.30 Å (4 O), In at 2.39 Å (4 O)", "Bader_charge_e": -0.8}], "trapped_electrons": {"of_the_highest_filled_level": "In with 3 O has 24% (and gains 0.78 e), In with 4 O has 9% (and gains 0.25 e)", "closest_of_those_metals": "In–In at 3.02 Å, against 3.31 in the perfect film"}, "from_the_chosen_site_Å": 0.67, "film's_change": {"furthest_move": "O by 2.10 Å", "move_over_0.5_Å": "4 O, 2 In and 1 Ga", "bonds_broken": "8 In–O and 2 Ga–O", "bonds_made": "4 In–O, 2 Ga–O and 1 Zn–O"}, "atoms_within_3.5_Å_xyz": "F 0.00 0.00 0.00; In 0.14 -1.03 -2.00; In 0.47 -1.86 1.27; In -1.23 1.95 -0.63; O -1.02 0.79 -2.41; O 1.56 -2.12 -0.77; O -1.65 -1.71 1.56; O -1.83 -1.91 -1.45; O 1.70 0.50 -2.46; In 1.74 2.33 -1.07; O -1.65 0.99 2.50; O 2.00 -0.95 2.33; O -3.13 1.01 -0.23; O 2.73 2.04 0.68", "its_own_atoms'_wavenumbers_cm⁻¹": [290, 247, 187], "trapped_electrons'_Kohn–Sham_level_from_the_conduction_edge_eV": {"r²SCAN": -0.44, "HSE06": -1.01, "DD-PBE0": -1.73, "HISS": -1.52, "HSE06, relaxed": -1.07}, "formation_energy_eV": {"r²SCAN": 1.68, "HSE06": 1.58, "DD-PBE0": 1.27, "HISS": 1.62, "HSE06, relaxed": 1.53}, "of_which_the_images'_correction_in_r²SCAN_eV": 0.1, "to_add_for_a_free_energy_eV": {"against": "1 bar of F₂ and 0.2 bar of O₂"}}], "between_the_charges'_forms_in_r²SCAN_Å": {"+1 and −1": 0.8}, "levels_from_the_conduction_edge_eV": {"(+1/−1)": {"r²SCAN": 1.55, "HSE06": 1.34, "DD-PBE0": 1.01, "HISS": 1.06, "HSE06, relaxed": 1.3}}, "stablest_of_these_charges_at_the_conduction_edge,_before_any_hop": {"r²SCAN": "+1", "HSE06": "+1", "DD-PBE0": "+1", "HISS": "+1", "HSE06, relaxed": "+1"}, "those_methods_agree_on_it": true, "formation_energy_of_this_site's_bare_vacancy,_before_any_settling_elsewhere,_by_charge_eV": {"+2": {"r²SCAN": 3.08, "HSE06": 3.23, "DD-PBE0": 3.94, "HISS": 4.36, "HSE06, relaxed": 3.31}, "0": {"r²SCAN": 3.95, "HSE06": 3.7, "DD-PBE0": 3.74, "HISS": 4.18, "HSE06, relaxed": 3.68}}, "energy_of_filling_it_from_½F₂,_with_electrons_at_the_conduction_edge_eV": {"from charge 0 to +1": {"r²SCAN": -5.37, "HSE06": -4.81, "DD-PBE0": -4.49, "HISS": -4.68, "HSE06, relaxed": -4.75}, "from charge +2 to +1": {"r²SCAN": -4.5, "HSE06": -4.34, "DD-PBE0": -4.7, "HISS": -4.87, "HSE06, relaxed": -4.37}}, "if_it_parts_into_that_vacancy_and_a_distant_ion": {"added_ions_compared_in_this_cell": 2, "formation_energy_of_the_lowest_at_−1_eV": {"r²SCAN": -2.94, "HSE06": -2.91, "DD-PBE0": -3.28, "HISS": -3.58, "HSE06, relaxed": -2.97}, "its_sum_with_the_neutral_vacancy's_eV": {"r²SCAN": 1.0, "HSE06": 0.79, "DD-PBE0": 0.46, "HISS": 0.59, "HSE06, relaxed": 0.71}, "that_sum_over_the_searched_form_at_−1_eV": {"r²SCAN": -0.68, "HSE06": -0.79, "DD-PBE0": -0.81, "HISS": -1.02, "HSE06, relaxed": -0.82}, "level_(+1/−1)_with_that_sum,_from_the_conduction_edge_eV": {"r²SCAN": 1.21, "HSE06": 0.95, "DD-PBE0": 0.61, "HISS": 0.55, "HSE06, relaxed": 0.89}}, "notes": ["At charge +1, this is the form into which it settled while its hops were searched, 0.24 eV under the first search's lowest in r²SCAN. ", "At charge −1, in r²SCAN, the highest filled level lies within 0.55 eV of the conduction edge, so in a larger cell the band may take its electrons.", "At charge +1, the film doesn't go back once the defect is undone, but in r²SCAN stays 0.06 eV over where it began.", "In r²SCAN, HSE06, DD-PBE0, HISS and relaxed HSE06 it's a shallow donor here, unless the ion can leave its site behind, and this form at −1 is at most metastable."], "note_on_the_runs": "A run of rough relaxations has up to four, with the time of all and the steps of the longest.", "run_times": ["rough r²SCAN relaxations of a search, in our DFT code, 39 runs (168 atoms): 83 to 2,252 s each on 4 vCPUs (AMD EPYC, Intel Xeon).", "relaxations with a learned potential, and not DFT (168 atoms): 7 s on one shared H100.", "r²SCAN relaxation and single point, in our DFT code, 7 runs (168 atoms): 163 to 525 s each on 8 vCPUs (AMD EPYC, Intel Xeon).", "single points in HSE06, DD-PBE0, HISS, with the search for lower states, in our DFT code, 3 runs (168 atoms): 44 to 47 s each on one H100.", "HSE06 relaxation and single point, in our DFT code, 3 runs (168 atoms): 23 to 30 s each on one H100.", "r²SCAN force constants by finite differences, in our DFT code, 4 runs (168 atoms): 168 to 249 s each on 8 vCPUs (AMD EPYC, Intel Xeon).", "the molecule F₂ in each method, with its modes, in our DFT code (2 atoms): 148 s on 8 vCPUs (AMD EPYC).", "the molecule O₂ in each method, in our DFT code (2 atoms): 46 s on one H200.", "rough r²SCAN relaxations of a search, in our DFT code (168 atoms): 49 s on 8 vCPUs (AMD EPYC).", "single points in HSE06, DD-PBE0, HISS, with the search for lower states, in our DFT code (168 atoms): 42 s on one H200.", "HSE06 relaxation and single point, in our DFT code (168 atoms): 29 s on one H200.", "single points in r²SCAN, HSE06, DD-PBE0, HISS, with the search for lower states, in our DFT code (168 atoms): 120 s on one H200.", "single points in HSE06, with the search for lower states, in our DFT code (168 atoms): 41 s on one H200."]}